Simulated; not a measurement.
{"formula": "Cu2HgO4", "space_group": "I4_1/a", "property": "orbital make-up of the electronic states", "method": {"name": "r²SCAN, with Löwdin's projections of the states", "program": "our DFT code", "known_error": "In our tests on 61 crystals, our DFT code and VASP agreed within 0.05 eV on a centre and 1 point on a share nine times in ten, but another choice of orbitals often changes a share by 10 to 60% of itself, and typically moves a centre by 0.1 eV, or by 0.3 for an early metal's d and 0.7 for a metal's p."}, "notes": ["Our DFT code projects the states on free atoms' orbitals, made orthogonal by Löwdin's method, and our own script averages over energy, so counts and shares are approximate.", "A shell's centre is the mean energy of the middle 80% of its filled states, over all its element's atoms, and its marks are the means around their 10% and 90% points. Its count includes its share of the bonds, so a formally empty shell has one too.", "What a shell has below the lowest energy that is counted, as in the 2s bands of N, O and F, is left out, so its count can be short.", "Energies are from the valence-band top, and states are counted down to −12 eV, or −17 for Hg 5d. A shell may have gaps between its marks, so its centre is a mean and needn't be a level. Weight in a distant band can pull a mark far out, and the centre too.", "The shares of the highest filled and the lowest empty state are means over any states that are degenerate with them. Those within 0.3 eV can differ, since a flatter band nearby can outweigh that state.", "The rest of the states lies in shells that aren't named, such as most elements' outer s, or in no orbital, as between the atoms. Most metals' empty p shells aren't projected on, so their neighbours' counts and shares take in part of that weight.", "These states are calculated without spin–orbit coupling, which would split Hg 5d."], "caution": "The crystal's structure or ground state is in some doubt; see the notes after the results.", "structure": {"origin_choice": 2, "cell": {"a": 5.762, "c": 9.348}, "sites": [["Cu", "8c", 0, 0, 0], ["Hg", "4b", 0, 0.25, 0.625], ["O", "16f", 0.1367, 0.0211, 0.824]], "relaxed_in": "r²SCAN", "starting_structure": "a calculated one, made by putting other elements into a structure from the Materials Project or the Crystallography Open Database and relaxing it with the learned potential PET-OMat"}, "values": {"filled_shells": {"Cu 3d": {"electrons_per_atom": 9.0, "centre_eV": -3.25, "lower_mark_eV": -5.8, "upper_mark_eV": -1.4}, "Hg 5d": {"electrons_per_atom": 9.9, "centre_eV": -4.94, "lower_mark_eV": -6.2, "upper_mark_eV": -2.7}, "O 2p": {"electrons_per_atom": 5.0, "centre_eV": -3.27, "lower_mark_eV": -6.2, "upper_mark_eV": -0.6}}, "shares_within_0.3_eV_of_the_valence_band_top_percent": {"O 2p": 76, "Cu 3d": 15, "Hg 5d": 8, "the rest": 1}, "shares_within_0.3_eV_of_the_conduction_band_bottom_percent": {"O 2p": 53, "Cu 3d": 39, "Hg 5d": 2, "the rest": 6}, "shares_of_the_highest_filled_state_percent": {"O 2p": 81, "Cu 3d": 12, "Hg 5d": 6, "the rest": 1}, "shares_of_the_lowest_empty_state_percent": {"O 2p": 50, "Cu 3d": 40, "Hg 5d": 2, "the rest": 8}}, "ground_state": {"method": "r²SCAN", "program": "our DFT code", "energy_above_hull_meV_per_atom": 0, "magnetic_order": "none"}, "notes_on_the_results": {"notes": ["The remaining notes are on the crystal's structure and ground state.", "Learned potentials relaxed some other structures of this formula and put them higher, and DFT didn't calculate them, so one may still be lower.", "In r²SCAN, a gap as narrow as this crystal's is often half the real one, or less."]}, "run_times": {"this_property": ["Our DFT code, r²SCAN single point with density of states (14 atoms, 6×6×6 k-mesh, 12×12×12 k-mesh for the density of states): 13 s on 16 vCPUs (AMD EPYC)."]}}